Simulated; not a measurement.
{"series": "Responses to fields and strains: ZrO2 with 1 X on cation sites and 1 anion vacancy, in a cell of 32 formula units, as a (111) film at 0% strain", "what_changes": "the element X", "about": "These values are gathered from the members' own records, and the series may have further members that aren't given here. A pair of members is compared in the methods that have both. The methods disagree on it if two put it in opposite orders, each by more than any stated margin, and it's otherwise too close to tell if one is within that margin. Signs are counted likewise. A percentage is null where the mean size is within the margin. Agreement between methods doesn't show that they're right.", "quantities": [{"quantity": "the polar phase's static permittivity normal to the film", "methods_and_checks": ["DFT, for one domain at 0 K, from structures that the learned potential PET-MAD proposed. Each functional has its own relaxations. Against measurements, the static permittivity of stress-free cells in r²SCAN+rVV10 had errors of −31 to +145% (8 values) in HfO2 and its alloys and −11 to +27% (6 values) in ZrO2 and its alloys."]}, {"quantity": "the polar phase's e33, in C/m²", "methods_and_checks": ["DFT, for one domain at 0 K, from structures that the learned potential PET-MAD proposed. Each functional has its own relaxations. Signs are for an axis along the polarisation, as counted from the fluorite structure. This quantity wasn't checked against measurements in HfO2 or ZrO2."]}, {"quantity": "the polar phase's d33 with its plane clamped, in pm/V", "methods_and_checks": ["DFT, for one domain at 0 K, from structures that the learned potential PET-MAD proposed. Each functional has its own relaxations. Signs are for an axis along the polarisation, as counted from the fluorite structure. This quantity wasn't checked against measurements in HfO2 or ZrO2."]}, {"quantity": "the tetragonal phase's static permittivity normal to the film, with its fourfold axis at about 55° to the film's normal", "methods_and_checks": ["DFT, for one domain at 0 K, from structures that the learned potential PET-MAD proposed. Each functional has its own relaxations. Against measurements, the static permittivity of stress-free cells in r²SCAN+rVV10 had errors of −31 to +145% (8 values) in HfO2 and its alloys and −11 to +27% (6 values) in ZrO2 and its alloys."], "agreement": {"margin": 0.4, "all methods": {"on_each_pair's_order": {"agree": 9, "disagree": 2, "too_close_to_tell": 4}}, "r²SCAN against r²SCAN+rVV10": {"on_each_pair's_order": {"agree": 9, "disagree": 1, "too_close_to_tell": 5}, "mean_difference": 4.47, "mean_absolute_difference_as_percent_of_the_mean_size": 9.7}, "PBEsol against r²SCAN+rVV10": {"on_each_pair's_order": {"agree": 12, "disagree": 0, "too_close_to_tell": 3}, "mean_difference": 1.77, "mean_absolute_difference_as_percent_of_the_mean_size": 3.8}, "LDA against r²SCAN+rVV10": {"on_each_pair's_order": {"agree": 12, "disagree": 0, "too_close_to_tell": 3}, "mean_difference": -6.83, "mean_absolute_difference_as_percent_of_the_mean_size": 14.8}}}, {"quantity": "the monoclinic phase's static permittivity normal to the film, with its long axis (when stress-free) at about 55° to the film's normal, its twofold axis at about 55° to the film's normal and the normal within its acute angle"}]}